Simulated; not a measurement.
{"material": "amorphous C₉₅H₅ at 3.254 g/cm³", "nominal_atomic_percent": {"C": 95.0, "H": 5.0}, "how_its_cells_were_made": "Learned potentials (NEPs) cooled 6 melts of about 104 atoms (starting temperature 4000 K) at 35 to 560 K/ps, at the stated density. Of several coolings of each, the amorphous one of lowest energy was annealed by the learned potential PET-MAD. The amorphous ones were 6 from NEP89. VASP, in r²SCAN+rVV10 without spin, then relaxed each glass's atoms at 0 K. Springs hindered gas molecules from forming while it was hot. The density is an input. So fast a quench leaves far more dangling bonds than a real film has, and the composition may really crystallise or unmix.", "cell": "Number 6 of 6. One cell's values scatter about the glass's.", "atoms_in_the_cell": {"C": 100, "H": 6}, "structure": {"method": "A learned potential's quench, last relaxed in r²SCAN+rVV10 by our DFT code.", "cubic_cell_side_angstrom": 8.509, "positions_angstrom": {"C": [[6.36, 7.39, 0.47], [1.99, 8.07, 1.54], [1.75, 7.84, 6.2], [8.08, 3.9, 1.7], [2.65, 7.29, 5.1], [8.05, 1.75, 4.33], [5.38, 8.19, 3.6], [0.64, 6.85, 6.26], [5.47, 6.21, 8.45], [6.71, 4.88, 6.33], [5.6, 8.43, 0.82], [2.92, 1.62, 8.48], [3.39, 0.17, 8.05], [6.08, 3.84, 3.82], [3.38, 8.5, 1.96], [5.2, 3.66, 8.39], [1.5, 7.0, 4.01], [1.33, 4.62, 6.45], [2.14, 6.17, 2.9], [0.39, 6.34, 4.84], [5.3, 1.76, 7.27], [3.27, 8.47, 4.5], [4.58, 2.01, 4.6], [2.13, 2.2, 4.13], [2.93, 3.88, 2.72], [5.97, 5.88, 2.68], [5.37, 8.29, 5.18], [0.71, 2.71, 4.51], [2.79, 5.92, 0.44], [4.16, 8.04, 0.75], [3.94, 7.82, 3.26], [2.84, 4.42, 6.91], [6.12, 1.34, 1.11], [0.66, 4.94, 5.12], [0.42, 4.08, 4.14], [4.95, 3.23, 6.99], [7.56, 1.43, 0.85], [2.29, 7.84, 7.57], [3.76, 6.3, 5.42], [4.9, 1.4, 3.22], [1.54, 1.57, 6.69], [1.77, 4.82, 2.63], [5.63, 5.23, 4.07], [7.38, 6.86, 4.52], [8.16, 8.3, 7.88], [3.27, 4.2, 4.17], [3.93, 2.18, 0.83], [7.25, 4.98, 7.7], [2.76, 4.37, 0.01], [6.89, 1.91, 5.29], [4.54, 5.79, 2.08], [3.48, 3.2, 6.41], [1.2, 1.87, 1.86], [6.55, 7.22, 3.2], [0.4, 4.49, 2.78], [4.25, 4.21, 2.0], [6.02, 1.99, 2.48], [2.1, 0.78, 4.37], [4.88, 6.28, 7.14], [2.95, 1.95, 7.02], [1.33, 0.63, 5.63], [8.21, 2.4, 1.86], [3.65, 6.33, 3.11], [3.95, 3.71, 0.66], [3.39, 2.9, 4.87], [0.08, 5.49, 8.33], [1.58, 2.09, 0.43], [1.07, 5.83, 7.24], [7.96, 7.55, 6.68], [4.11, 5.42, 4.27], [6.53, 0.5, 5.62], [6.36, 5.95, 5.18], [2.4, 6.43, 7.68], [5.81, 2.89, 4.92], [6.61, 4.53, 1.69], [1.74, 6.65, 1.38], [6.71, 1.43, 6.77], [0.93, 0.37, 2.16], [0.36, 4.2, 0.48], [4.06, 0.94, 6.83], [7.84, 1.23, 7.87], [0.13, 0.43, 4.72], [4.21, 6.46, 0.79], [8.05, 0.26, 1.65], [4.26, 0.65, 5.38], [7.86, 7.64, 0.68], [2.45, 2.4, 2.69], [5.3, 2.13, 0.21], [3.66, 1.5, 2.21], [7.46, 1.74, 2.94], [0.74, 1.67, 7.76], [5.68, 3.55, 2.42], [6.19, 4.77, 0.2], [1.07, 8.46, 3.64], [7.61, 8.12, 5.35], [5.83, 3.81, 6.09], [1.55, 3.61, 0.36], [0.2, 6.46, 0.99], [5.2, 6.86, 5.78], [3.53, 5.78, 6.78]], "H": [[7.2, 6.84, 6.94], [0.81, 3.78, 6.87], [8.29, 6.04, 1.91], [2.37, 4.56, 4.63], [7.16, 3.95, 3.82], [0.74, 2.75, 5.59]]}}, "density": {"method": "It's an input.", "g_per_cm3": 3.25}, "pressure": {"method": "The static pressure at that density, in r²SCAN+rVV10 by our DFT code.", "known_error": "It was within 1.5 GPa of VASP's in 19 films. It depends on the quench, and isn't a prediction of a deposited film's stress.", "caution": "Some of these results are doubtful; see the notes after them.", "gpa": 21.2, "notes_on_the_results": {"caution": ["At this density the quenched network is strongly compressed, so the values below aren't those of a film that is free of stress."]}}, "thermal_conductivity": {"method": "Calculated by the harmonic theory of Allen and Feldman, in r²SCAN+rVV10 without spin, by our plane-wave PAW DFT code. That relaxed the cell's atoms again at its volume, to 0.003 eV/Å, and found its force constants by perturbation theory, at 500 eV and the k-point (¼, ¼, ¼). They were interpolated to 4×4×4 wavevectors. The long-ranged forces of the Born charges are left out in this cell, where the filled and empty levels at that k-point, which may be a defect's, lie within 0.5 eV, and the levels there are smeared by 0.05 eV. A mode's diffusivity sums its couplings to the others by the heat flux, and we gave that sum's delta function a Gaussian's standard deviation of 3.1 meV, which is four spacings of the lower half of the modes. The modes have Bose–Einstein statistics, and the structure is frozen at every temperature. Anharmonicity, the long free paths of sound waves, any electrons' heat and a film's interfaces are left out.", "known_error": "It failed its check, and can read far too low. For 17 films of silicon nitride, silicon and carbon at room temperature, it gave a median 0.7 of the measured value, and 0.4 to 1.0 for eight in ten. It told them apart no better than one constant does. Hydrogenated silicon came out at a third of the measured value, and a bulk diamond-like carbon at under a tenth. Three carbon films read 0.8 to 1.5 at room temperature, and 0.4 to 0.9 at 100 K.", "cautions": ["Some of these results are doubtful; see the notes after them."], "at_300_k_w_per_m_k": 2.31, "along_x_y_and_z_at_300_k_w_per_m_k": [2.26, 2.33, 2.34], "by_temperature_w_per_m_k": {"100 K": 0.45, "150 K": 0.913, "200 K": 1.41, "250 K": 1.89, "300 K": 2.31, "400 K": 2.97, "500 K": 3.42, "600 K": 3.72}, "notes_on_the_results": {"cautions": ["In this cell, halving or doubling the Gaussian changes the value at 300 K by 17%.", "In this cell, halving or doubling the Gaussian changes the value at 100 K by 50%."]}}, "run_times": ["r²SCAN+rVV10 relaxation, perturbation theory and Allen–Feldman sums in our DFT code (106 atoms): 288 s on 16 vCPUs (AMD EPYC)."]}